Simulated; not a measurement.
{"formula": "SrGaIrO6", "space_group": "P312", "property": "lattice thermal conductivity", "of": {"temperature_K": 300}, "method": {"name": "harmonic phonons by finite displacements in r²SCAN", "program": "Our DFT code for the forces and phonopy 4.13 for the interpolation, with our own scripts for the force constants and sums", "known_error": "In our tests of r²SCAN, 11 of 136 crystals with a measured structure had an imaginary mode, and in 7 crystals whose lowest mode was at 20i to 73i cm⁻¹, VASP's lay within 9 cm⁻¹ of it."}, "notes": ["Its magnetic state has less symmetry than its space group, as has any distortion that comes with it, which can split modes, and where it makes two kinds of one named point, the softer is listed.", "The electrons are smeared by 0.15 eV, which weakens any anomaly that comes from the Fermi surface.", "The k-points can move a metal's low modes far: in our tests a denser mesh raised one by half in one metal, and made a large imaginary one real in another.", "The spectrum is that of this magnetic state, and weak moments that the real metal lacks could hide an instability.", "The values leave out spin–orbit coupling.", "The remaining notes are on the crystal's structure and ground state.", "Without a U, r²SCAN can turn an insulating oxide or halide with moments into a metal.", "The magnetic orders were compared without spin–orbit coupling, which is strong on Ir, and can change which is lowest.", "r²SCAN can give a metal moments that are too large, or that the real one lacks, and can choose the wrong order."], "caution": "Some of these results are doubtful; see the notes after them.", "values": {"conductivity_W_per_m_K": null}, "structure": {"cell": {"a": 5.145, "c": 5.359}, "sites": [["Sr", "1a", 0, 0, 0], ["Ga", "1d", "1/3", "2/3", 0.5], ["Ir", "1f", "2/3", "1/3", 0.5], ["O", "6l", 0.3834, 0.0111, 0.699]], "relaxed_in": "r²SCAN", "starting_structure": "a calculated one from the Alexandria database"}, "ground_state": {"method": "r²SCAN", "program": "our DFT code", "energy_above_hull_meV_per_atom": 76, "magnetic_order": "antiferromagnetic", "kind_of_order_is_decided_in_this_method": false}, "notes_on_the_results": {"notes": ["No conductivity was calculated, since the Boltzmann equation needs every phonon to be real.", "The imaginary modes weren't calculated again with more k-points, although too few can make one where the bands are steep.", "There are imaginary modes at 4 of the 6 wavevectors that were calculated. The lowest calculated mode is 87i cm⁻¹ at M. It has 55% of its kinetic energy on Ga, 25% on O and 17% on Ir. Ga moves furthest. So in r²SCAN the crystal would distort at 0 K, but that functional can invent such a mode in a magnetic metal. In our test it gave a stable ferromagnet (hcp Co) a mode of about 250i cm⁻¹ in two codes, where PBEsol has a real one at 266 cm⁻¹.", "The remaining notes are on the crystal's structure and ground state.", "The magnetic order is undecided, since the states that were compared may fill their orbitals differently.", "In its magnetic order, a distortion strains the crystal by up to 0.7% and shifts atoms by up to 0.02 Å, which is averaged out in the structure that is given.", "Spin–orbit coupling takes the ground state's density of states at the Fermi level from 0.40 to 0.29 per eV per atom."]}, "run_times": {"this_property": ["Our DFT code, r²SCAN single point, 128 runs (spin-polarised): from 28 s (18 atoms, 240 k-points) to 2.5 min (36 atoms, 120 k-points) on 16 vCPUs, summing to 2.5 h.", "phonopy, phonon spectrum and thermal properties from given force constants (9 atoms): 2 s on 4 vCPUs (Intel Xeon).", "phonopy, phonon density of states from given force constants (9 atoms): 1 s on 4 vCPUs (Intel Xeon).", "Together these used 39 vCPU-hours."]}}